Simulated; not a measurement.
{"formula": "CaMnSbO6", "space_group": "P-31c", "property": "band gap", "method": {"name": "HSE06, without phonons or spin–orbit coupling", "program": "The DFT code, with its own PAW data", "known_error": "In our tests on 44 magnetic insulators of 3d metals, HSE06 missed the measured gap, mostly an edge of absorption, by 0.7 eV on average, and was usually too wide."}, "notes": ["HSE06 can hold up moments and open a false gap in a compound that is really a metal, as many with one d electron or a mixed valence are.", "HSE06 with spin–orbit coupling isn't set up here for magnets.", "Spin–orbit coupling, which is left out, may change this gap.", "The remaining notes are on the crystal's structure and ground state.", "r²SCAN+U can choose the wrong magnetic order, or give one to a crystal that really has none."], "caution": "Some of these results are doubtful; see the notes after them.", "values": {"band_gap_eV": 0.44, "gap_type": null, "least_direct_gap_eV": null, "band_gap_with_spin_orbit_eV": null, "sizes_of_the_largest_moments_within_atomic_spheres_μB": {"Mn": 2.69, "O": 0.54}}, "structure": {"cell": {"a": 5.114, "c": 9.931}, "sites": [["Ca", "2b", 0, 0, 0], ["Mn", "2c", "1/3", "2/3", 0.25], ["Sb", "2d", "2/3", "1/3", 0.25], ["O", "12i", 0.0134, 0.3758, 0.1432]], "relaxed_in": "r²SCAN+U (U = 1.7 eV on Mn)", "starting_structure": "a calculated one from the Alexandria database"}, "ground_state": {"method": "r²SCAN+U", "program": "dft", "energy_above_hull_meV_per_atom": 130, "band_gap_eV": 0.0, "band_gap_with_spin_orbit_eV": 0.0, "magnetic_order": "ferromagnetic"}, "notes_on_the_results": {"notes": ["By itself the majority spin has a gap of 0.44 eV, and the minority spin one of 4.26.", "The band edges were sought over the whole zone, but the least direct gap wasn't.", "HSE06's state is the lowest that the DFT code found in a search among other orbitals, spin states and valences, in the ground state's cell and magnetic order.", "It lies 8.5 meV per atom below the state that HSE06 reaches without a search, which has no gap.", "Atoms of O whose moments are alike in size in r²SCAN+U, at about 0.14 μB, have from 0.01 to 0.54 μB in it.", "Its electrons have less symmetry than the structure, which wasn't relaxed in that state.", "A distortion would probably widen the gap.", "The search can miss a lower state, and doesn't try orders of the charges or orbitals that need a larger cell.", "The gap is from a k-mesh of 75 points, and changes by under 1% on one of 196.", "HSE06's run for the gap ends with other moments than the ground state's: the moment on one O goes from 0.14 to 0.54 μB and some moments are opposed to the others.", "The remaining notes are on the crystal's structure and ground state.", "The crystal comes out as a metal with its U, which suits insulators: a U favours moments, and an order of charges or orbitals that would open a gap can be missed."]}, "run_times": {"this_property": ["HSE06 single point (18 atoms, 75 k-points, spin-polarised): 1.9 min on 16 vCPUs (Intel Xeon).", "HSE06 search for a lower state of the electrons (18 atoms, 75 k-points, spin-polarised): 29 min on 16 vCPUs (Intel Xeon).", "HSE06 single point with a search for the band edges (18 atoms, 75 k-points, spin-polarised): 2.6 min on 16 vCPUs (Intel Xeon).", "HSE06 single point with a search for the band edges, on a denser k-mesh (18 atoms, 196 k-points, spin-polarised): 6.5 min on 16 vCPUs (Intel Xeon).", "Together these used 11 vCPU-hours."]}}